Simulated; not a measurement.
{"formula": "Hg2ZnTe3", "space_group": "Cc", "property": "point defect", "of": {"defect": "Hg on Zn's site"}, "method": {"name": "r²SCAN+rVV10 supercell at one k-point, searched from several starting structures in PBEsol, corrected for its size, and set against HSE06's band edges", "program": "VASP 6.6.1, with our DFT code for the band edges and the permittivity, and pydefect 0.10.1 for the correction", "known_error": "This sort of defect wasn't checked systematically, but donors' levels deeper than 0.1 eV were 0.4 eV from measured ones on average, and anion vacancies' 0.6 eV; formation energies were 0.5 eV off for Schottky and Frenkel pairs, nearly all in halides, and a like calculation of neutral oxygen vacancies was 0.8 eV off."}, "notes": ["An electron that might trap itself beside it wasn't sought. Only the nearest neighbours are listed, so longer bonds may be left out.", "The remaining notes are on the crystal's structure and ground state.", "With spin–orbit coupling a gap in r²SCAN+rVV10 is usually too narrow, so it needn't be nearer the real one than the gap without."], "caution": "Some of these results are doubtful; see the notes after them.", "values": {"host_band_gap_eV": 0.66, "stable_charges": [0], "transition_levels": [], "formation_energy_with_fermi_level_at_valence_band_top_eV": {"0": 0.04}, "formation_energy_with_fermi_level_in_mid_gap_eV": 0.04, "growth_for_these_energies": {"favours_the_defect": "most", "chemical_potentials_from_elements_at_0_K_eV": {"Hg": 0.0, "Zn": -0.75}, "in_equilibrium_with": ["solid HgTe from the Materials Project", "solid ZnTe from the Materials Project"]}}, "structure": {"cell": {"a": 7.79, "b": 13.539, "c": 7.785, "beta": 109.25}, "sites": [["Hg", "4a", 0, 0.0847, 0], ["Hg", "4a", 0.0037, 0.2551, 0.4996], ["Zn", "4a", 0.0009, 0.42, 0.9984], ["Te", "4a", 0.1163, 0.4261, 0.3588], ["Te", "4a", 0.1212, 0.2603, 0.8824], ["Te", "4a", 0.1428, 0.0846, 0.3833]], "relaxed_in": "r²SCAN+rVV10", "starting_structure": "a calculated one from the Alexandria database"}, "ground_state": {"method": "r²SCAN+rVV10", "program": "our DFT code", "energy_above_hull_meV_per_atom": 5, "magnetic_order": "none"}, "notes_on_the_results": {"notes": ["Charges from +2 to −2 were calculated, in a supercell of 48 atoms whose images lie 11.9 Å apart. There, at one mean-value k-point, away from Γ, VASP relaxed 15 defect structures with PBEsol, and then, with r²SCAN+rVV10, the best at each charge that the defect held. A relaxation stops, often at its first step in the second functional, once it is predicted to gain under 4 meV more in the first or 8 meV in the second, and that gain is counted. One that runs out of steps may have up to 50 meV left. The size correction (after Kumagai and Oba) uses a static permittivity of 16.3 to 16.6 by axis, from our DFT code's perturbation theory with r²SCAN. That functional gives this crystal a direct gap of only 0.23 eV, so the permittivity is a rough one, from a coarse k-mesh that avoids the points of high symmetry.", "Aligned by the mean electrostatic potential, HSE06's valence-band top lies 0.21 eV below r²SCAN+rVV10's, and its conduction-band bottom 0.24 eV above r²SCAN+rVV10's, whose gap is 0.20 eV with the supercell's settings. Spin–orbit coupling is left out, and may narrow that gap by up to a few tenths of an eV. Unless it is said below, a deep level stays put while those edges move, so its depth changes by that edge's shift.", "The defect is neutral at every Fermi level, with no level in the gap.", "At a charge of 0, it has 4 Te at 2.79 Å, where Zn had 4 Te at 2.64 Å.", "These energies put the crystal 5 meV per atom above its competing phases of other formulas, which is within the functional's error, so it is taken as level with them, which narrows the chemical potentials' range or fixes them.", "The remaining notes are on the crystal's structure and ground state.", "In r²SCAN+rVV10, a gap as narrow as this crystal's is often half the real one, or less."]}, "run_times": {"this_property": ["Our DFT code, r²SCAN single point, 2 runs (12 atoms): 32 s (3×3×3 k-mesh) and 72 s (108 k-points) on 4 vCPUs (Intel Xeon).", "Our DFT code, r²SCAN single point with band energies, 4 runs (12 atoms): from 21 s (60 k-points, bands at 4 k-points) to 75 s (4×4×4 k-mesh, bands at 94 k-points) on 4 vCPUs, summing to 2.6 min.", "Our DFT code, HSE06 single point (12 atoms, 36 k-points): 1.7 min on 16 vCPUs (AMD EPYC).", "Our DFT code, HSE06 single point with band energies (12 atoms, 36 k-points, bands at 5 k-points): 4.6 min on 16 vCPUs (Intel Xeon).", "Our DFT code, r²SCAN DFPT permittivity and Born charges with their ground state (12 atoms, 3×3×3 k-mesh): 14 min on 4 vCPUs (AMD EPYC 9R45).", "Our DFT code, r²SCAN DFPT Γ-point phonons with their ground state (12 atoms, 3×3×3 k-mesh): 3.7 min on one H100 GPU.", "pydefect, finite-size charge corrections, 12 runs: 2 to 4 s each on 4 vCPUs (AMD EPYC), summing to 29 s.", "Its runs, timed or not, include those on the perfect crystal, and any on an element, but not those behind its hull of competing phases."]}}